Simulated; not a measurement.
{"series": "H replaced by Br (1/8 for each (1×1) cell), on H-ended (100) faces of the class: group IV", "what_changes": "the material, and with it the slab's cell and thickness", "about": "These values are gathered from the members' own records, and the series may have further members that aren't given here. A pair of members is compared in the methods that have both. The methods disagree on it if two put it in opposite orders, each by more than any stated margin, and it's otherwise too close to tell if one is within that margin. Signs are counted likewise. A percentage is null where the mean size is within the margin. Agreement between methods doesn't show that they're right.", "quantities": [{"quantity": "the mean energy of H(surface) + HBr(g) → Br(surface) + H₂(g), in eV", "methods_and_checks": ["r²SCAN+rVV10, on the lowest structures that a search on learned potentials and DFT's relaxations found. A mean or a change counts from the starting surface. RPBE, rev-vdW-DF2 and HSE06 are single points on the r²SCAN+rVV10 structures and lattice, and of those only rev-vdW-DF2 has dispersion. The cell keeps the untreated lattice, so a modified layer can be strained. Energies have no zero-point, thermal or spin–orbit terms, and none is a barrier. Against measurements, r²SCAN+rVV10 overbound atoms on metals by a mean 12% of their bonds (28% for halogens), where RPBE erred by 5%, and its shifts of levels were off by 38%. Both missed our marks. No binding energy was checked on a semiconductor."], "members": [{"member": "Ge(100)-(2×1), with one H on each dimer atom, at 0.8 per nm²", "note": "The added atoms lie on the surface, and break none of its back bonds.", "r²SCAN+rVV10": -0.89, "RPBE": -0.73, "rev-vdW-DF2": -0.92, "HSE06": -0.7}, {"member": "Si(100)-(2×1), with one H on each dimer atom, at 0.8 per nm²", "note": "The added atoms lie on the surface, and break none of its back bonds.", "r²SCAN+rVV10": -0.92, "RPBE": -0.69, "rev-vdW-DF2": -0.92, "HSE06": -0.72}, {"member": "Si₀.₅Ge₀.₅(100)-(2×1), with one H on each dimer atom, at 0.8 per nm²", "note": "The added atoms lie on the surface, and break none of its back bonds.", "r²SCAN+rVV10": -0.93, "RPBE": -0.69, "rev-vdW-DF2": -0.92, "HSE06": -0.72}], "agreement": {"margin": 0.03, "all methods": {"on_each_member's_sign": {"agree": 3, "disagree": 0}, "on_each_pair's_order": {"agree": 0, "disagree": 1, "too_close_to_tell": 2}}, "RPBE against r²SCAN+rVV10": {"on_each_member's_sign": {"agree": 3, "disagree": 0}, "on_each_pair's_order": {"agree": 0, "disagree": 1, "too_close_to_tell": 2}, "mean_difference": 0.21, "mean_absolute_difference_as_percent_of_the_mean_size": 23.0, "mean_absolute_difference_in_changes_between_members_as_percent_of_their_mean_size": null}, "rev-vdW-DF2 against r²SCAN+rVV10": {"on_each_member's_sign": {"agree": 3, "disagree": 0}, "on_each_pair's_order": {"agree": 0, "disagree": 0, "too_close_to_tell": 3}, "mean_difference": -0.00667, "mean_absolute_difference_as_percent_of_the_mean_size": 1.5, "mean_absolute_difference_in_changes_between_members_as_percent_of_their_mean_size": null}, "HSE06 against r²SCAN+rVV10": {"on_each_member's_sign": {"agree": 3, "disagree": 0}, "on_each_pair's_order": {"agree": 0, "disagree": 0, "too_close_to_tell": 3}, "mean_difference": 0.2, "mean_absolute_difference_as_percent_of_the_mean_size": 21.9, "mean_absolute_difference_in_changes_between_members_as_percent_of_their_mean_size": null}}}, {"quantity": "the rise of the vacuum level over the slab's inside, in eV", "methods_and_checks": ["r²SCAN+rVV10, on the lowest structures that a search on learned potentials and DFT's relaxations found. A mean or a change counts from the starting surface. RPBE, rev-vdW-DF2 and HSE06 are single points on the r²SCAN+rVV10 structures and lattice, and of those only rev-vdW-DF2 has dispersion. The cell keeps the untreated lattice, so a modified layer can be strained. Energies have no zero-point, thermal or spin–orbit terms, and none is a barrier. Against measurements, r²SCAN+rVV10 overbound atoms on metals by a mean 12% of their bonds (28% for halogens), where RPBE erred by 5%, and its shifts of levels were off by 38%. Both missed our marks. No binding energy was checked on a semiconductor."], "members": [{"member": "Ge(100)-(2×1), with one H on each dimer atom, at 0.8 per nm²", "r²SCAN+rVV10": 0.3, "RPBE": 0.28, "rev-vdW-DF2": 0.28, "HSE06": 0.31}, {"member": "Si(100)-(2×1), with one H on each dimer atom, at 0.8 per nm²", "r²SCAN+rVV10": 0.21, "RPBE": 0.19, "rev-vdW-DF2": 0.19, "HSE06": 0.22}, {"member": "Si₀.₅Ge₀.₅(100)-(2×1), with one H on each dimer atom, at 0.8 per nm²", "r²SCAN+rVV10": 0.19, "RPBE": 0.17, "rev-vdW-DF2": 0.17, "HSE06": 0.2}], "agreement": {"margin": 0.03, "all methods": {"on_each_member's_sign": {"agree": 3, "disagree": 0}, "on_each_pair's_order": {"agree": 2, "disagree": 0, "too_close_to_tell": 1}}, "RPBE against r²SCAN+rVV10": {"on_each_member's_sign": {"agree": 3, "disagree": 0}, "on_each_pair's_order": {"agree": 2, "disagree": 0, "too_close_to_tell": 1}, "mean_difference": -0.02, "mean_absolute_difference_as_percent_of_the_mean_size": 8.6, "mean_absolute_difference_in_changes_between_members_as_percent_of_their_mean_size": 0.0}, "rev-vdW-DF2 against r²SCAN+rVV10": {"on_each_member's_sign": {"agree": 3, "disagree": 0}, "on_each_pair's_order": {"agree": 2, "disagree": 0, "too_close_to_tell": 1}, "mean_difference": -0.02, "mean_absolute_difference_as_percent_of_the_mean_size": 8.6, "mean_absolute_difference_in_changes_between_members_as_percent_of_their_mean_size": 0.0}, "HSE06 against r²SCAN+rVV10": {"on_each_member's_sign": {"agree": 3, "disagree": 0}, "on_each_pair's_order": {"agree": 2, "disagree": 0, "too_close_to_tell": 1}, "mean_difference": 0.01, "mean_absolute_difference_as_percent_of_the_mean_size": 4.3, "mean_absolute_difference_in_changes_between_members_as_percent_of_their_mean_size": 0.0}}}]}